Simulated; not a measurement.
{"formula": "SnSO4", "space_group": "Pnma", "property": "vacancy", "of": {"defect": "Sn vacancy", "charge": 0}, "method": {"name": "r²SCAN+rVV10 supercell, relaxed in a fixed cell", "program": "dft", "known_error": "In 25 pure metals the vacancy's energy was 0.3 eV from the measured one on average and up to 1.1 eV off, and five vacancies other than O's in compounds with a gap were 0.2 to 1.1 eV too low; no alloy or metallic compound was checked, and of magnetic compounds only two oxides, whose O vacancies were 0.3 and 0.9 eV too high."}, "notes": ["Only the neutral defect was calculated, though in a crystal with a gap a charged one may cost less.", "The values leave out spin–orbit coupling.", "The remaining notes are on the crystal's structure and ground state.", "The gap in r²SCAN+rVV10 is typically 20 to 30% too narrow, by our tests."], "structure": {"cell": {"a": 8.75, "b": 5.339, "c": 7.093}, "sites": [["Sn", "4c", 0.2153, 0.25, 0.2167], ["S", "4c", 0.0775, 0.25, 0.6767], ["O", "4c", 0.2014, 0.25, 0.5317], ["O", "4c", 0.4244, 0.25, 0.9036], ["O", "8d", 0.1002, 0.0229, 0.7963]], "relaxed_in": "r²SCAN+rVV10", "starting_structure": "a calculated one from the Materials Project"}, "values": {"formation_energy_with_its_atom_put_in_its_element_eV": null, "element_as": null, "change_of_net_moment_muB": null}, "ground_state": {"method": "r²SCAN+rVV10", "program": "dft", "energy_above_hull_meV_per_atom": 54, "magnetic_order": "none"}, "notes_on_the_results": {"notes": ["Its energy isn't settled. Of the 54 atoms over 5.1 Å away, it moves 2 by more than the 0.5 Å that is allowed. The largest such move is O's 0.59 Å, so the supercell may be too small for it, or the crystal unstable. In a supercell of 96 atoms that repeats every 11.3 Å, the calculation gave 3.72 eV for the vacancy, against grey Sn (space group Fd-3m). A lone vacancy's energy in this crystal may be very different, so nothing here counts as a value. A learned potential (PET-OMat) gave DFT its first guess. Eight further starting structures for DFT had a new bond or two between the vacancy's anions, or one anion moved into the empty site. Those gave no clearly lower form.", "The remaining notes are on the crystal's structure and ground state.", "The crystal's relaxation began in space group P2_1/c with 24 atoms in the primitive cell, and ended within 0.03 Å of the higher symmetry of space group Pnma."]}, "run_times": {"this_property": ["The learned potential PET-OMat, relaxations of a supercell with a vacancy (95 atoms, 1 defect position): 2.2 min on 16 vCPUs (AMD EPYC).", "r²SCAN+rVV10 relaxation in a fixed cell, 12 runs (9 k-points): from 1.9 min (95 atoms, 14 steps) to 7.6 min (95 atoms, 13 steps) on 16 vCPUs (Intel Xeon), summing to 56 min.", "r²SCAN+rVV10 single point, 25 runs: from 14 s (24 atoms, 64 k-points) to 2.2 min (95 atoms, 9 k-points, spin-polarised) on 16 vCPUs (Intel Xeon), summing to 34 min.", "r²SCAN+rVV10 single point (24 atoms, 36 k-points): 14 s on 4 vCPUs (Intel Xeon).", "Together these used 25 vCPU-hours.", "Its runs, timed or not, include those on the perfect crystal, but not any shared ones behind its element's energy."]}}